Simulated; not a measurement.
{"formula": "CdGaAlS4", "space_group": "I-4", "property": "orbital make-up of the electronic states", "method": {"name": "r²SCAN, with Löwdin's projections of the states", "program": "our DFT code", "known_error": "In our tests on 61 crystals, our DFT code and VASP agreed within 0.05 eV on a centre and 1 point on a share nine times in ten, but another choice of orbitals often changes a share by 10 to 60% of itself, and typically moves a centre by 0.1 eV, or by 0.3 for an early metal's d and 0.7 for a metal's p."}, "notes": ["Our DFT code projects the states on free atoms' orbitals, made orthogonal by Löwdin's method, and our own script averages over energy, so counts and shares are approximate.", "A shell's centre is the mean energy of the middle 80% of its filled states, over all its element's atoms, and its marks are the means around their 10% and 90% points. Its count includes its share of the bonds, so a formally empty shell has one too.", "In our tests against measurement (in arXiv:1505.05245 and arXiv:2007.11150), r²SCAN put the d states of Zn and Cd 1.6 to 3.2 eV too high.", "Energies are from the valence-band top, and states are counted down to −17 eV. A shell may have gaps between its marks, so its centre is a mean and needn't be a level. Weight in a distant band can pull a mark far out, and the centre too.", "The shares of the highest filled and the lowest empty state are means over any states that are degenerate with them. Those within 0.3 eV can differ, since a flatter band nearby can outweigh that state.", "The remaining notes are on the crystal's structure and ground state.", "The gap in r²SCAN is typically 20 to 30% too narrow, by our tests."], "caution": "Some of these results are doubtful; see the notes after them.", "values": {"filled_shells": {"Cd 4d": {"electrons_per_atom": 10.0, "centre_eV": -7.29, "lower_mark_eV": -7.4, "upper_mark_eV": -6.9}, "Ga 4s": {"electrons_per_atom": 0.9, "centre_eV": -7.15, "lower_mark_eV": -12.8, "upper_mark_eV": -4.1}, "Ga 4p": {"electrons_per_atom": 1.7, "centre_eV": null, "lower_mark_eV": null, "upper_mark_eV": -1.4}, "Al 3p": {"electrons_per_atom": 1.6, "centre_eV": null, "lower_mark_eV": null, "upper_mark_eV": -1.4}, "S 3p": {"electrons_per_atom": 4.8, "centre_eV": -1.82, "lower_mark_eV": -4.7, "upper_mark_eV": -0.2}}, "shares_within_0.3_eV_of_the_valence_band_top_percent": {"S 3p": 94, "Cd 4d": 1, "Ga 4p": 1, "the rest": 3}, "shares_within_0.3_eV_of_the_conduction_band_bottom_percent": {"Ga 4s": 17, "S 3p": 17, "Ga 4p": 1, "the rest": 64}, "shares_of_the_highest_filled_state_percent": {"S 3p": 94, "Cd 4d": 1, "Ga 4p": 1, "the rest": 3}, "shares_of_the_lowest_empty_state_percent": {"Ga 4s": 18, "S 3p": 14, "the rest": 67}}, "structure": {"cell": {"a": 5.602, "c": 10.153}, "sites": [["Cd", "2a", 0, 0, 0], ["Ga", "2b", 0, 0, 0.5], ["Al", "2c", 0, 0.5, 0.25], ["S", "8g", 0.2239, 0.2361, 0.3641]], "relaxed_in": "r²SCAN", "starting_structure": "a calculated one, made by putting other elements into a structure from the Materials Project or the Crystallography Open Database and relaxing it with the learned potential PET-OMat"}, "ground_state": {"method": "r²SCAN", "program": "our DFT code", "energy_above_hull_meV_per_atom": 1, "magnetic_order": "none"}, "notes_on_the_results": {"notes": ["Part of Ga 4p lies far down, among the s bands, which pull its lower mark down to −12.0 eV, and can pull its centre too, which comes out at −5.58 eV, so neither is given as a value.", "Part of Al 3p lies far down, among the s bands, which pull its lower mark down to −12.2 eV, and can pull its centre too, which comes out at −5.86 eV, so neither is given as a value.", "The rest of the states lies in shells that aren't named, such as most elements' outer s, or in no orbital, as between the atoms. At the conduction-band bottom it is so large that the named shells are a poor description. Most metals' empty p shells aren't projected on, so their neighbours' counts and shares take in part of that weight."]}, "run_times": {"this_property": ["Our DFT code, r²SCAN single point with density of states (7 atoms, 5×5×5 k-mesh, 12×12×12 k-mesh for the density of states): 20 s on 16 vCPUs (Intel Xeon)."]}}